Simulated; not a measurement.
{"formula": "ZrNiGe2", "space_group": "P4/nmm", "property": "relaxed structure and formation energy", "method": {"name": "r²SCAN", "program": "dft", "known_error": "On magnetic metals in our tests, it missed measured formation enthalpies by 0.08 eV per atom and volumes by 2% on average. Its competing phases and elements may have used one too. Put on one zero, their energies agreed within 0.13 meV per atom in nine of ten, but about one magnetic run in fifty ended in another state."}, "notes": ["A learned potential took the relaxation's first steps, and DFT finished it. No distortion of lower symmetry was looked for, except any that an order of spins or orbitals brings, so the crystal may be unstable against one.", "The hull is built from a list of measured and predicted phases of these elements, in the same method. Most of those were relaxed by a learned potential and then loosely by DFT, which in a few left the potential's cell as it was.", "In our tests the cohesive energies of 22 transition metals missed by 0.4 eV per atom on average, and a compound carries its elements' errors in proportion.", "The states at the Fermi level are averaged over about 0.1 eV.", "A label such as Ge1 counts that element's sites, in the structure's order.", "The formation energy is relative to ω-Zr (lower in r²SCAN than its usual form), ferromagnetic fcc Ni and diamond Ge.", "Our list of phases has no other structure of this formula, so none was compared.", "r²SCAN can give a metal moments that are too large, or that the real one lacks, and can choose the wrong order."], "caution": "Some of these results are doubtful; see the notes after them.", "structure": {"origin_choice": 2, "cell": {"a": 3.774, "c": 9.081}, "sites": [["Zr", "2c", 0.25, 0.25, 0.2587], ["Ni", "2a", 0.75, 0.25, 0], ["Ge", "2b", 0.75, 0.25, 0.5], ["Ge", "2c", 0.25, 0.25, 0.8405]], "relaxed_in": "r²SCAN", "before_relaxation": {"source": "a calculated one from the Alexandria database", "space_group": "P4/nmm", "origin_choice": 2, "cell": {"a": 3.832, "c": 8.967}, "sites": [["Zr", "2c", 0.25, 0.25, 0.2551], ["Ni", "2a", 0.75, 0.25, 0], ["Ge", "2b", 0.75, 0.25, 0.5], ["Ge", "2c", 0.25, 0.25, 0.8381]]}}, "values": {"formation_energy_eV_per_atom": -0.592, "energy_above_hull_meV_per_atom": 49, "cohesive_energy_eV_per_atom": 5.12, "band_gap_eV": 0.0, "states_at_fermi_level_per_eV_per_atom": 0.54, "unenhanced_sommerfeld_coefficient_mJ_per_K2_per_mol_of_atoms": 1.27, "density_g_per_cm3": 7.58, "volume_Å3_per_atom": 16.16, "magnetic_order": "ferromagnetic", "kind_of_order_is_decided_in_this_method": false, "net_moment_μB_per_formula_unit": 0.61, "dimensions_of_bonding": 3, "is_polar": false, "nearest_neighbours_Å": {"Ni–Ge": 2.38, "Ge–Ge": 2.67, "Zr–Ge": 2.82}, "neighbours": {"Zr": "8 Ge (4 at 2.82 and 4 at 2.89 Å) and 4 Ni at 3.01 Å [distorted cuboctahedron]", "Ni": "4 Ge at 2.38 Å, 4 Ni at 2.67 Å and 4 Zr at 3.01 Å [distorted cuboctahedron]", "Ge1": "4 Ge at 2.67 Å and 4 Zr at 2.89 Å", "Ge2": "4 Ni at 2.38 Å and 4 Zr at 2.82 Å"}, "shortest_distances_of_other_pairs_Å": {"Zr–Zr": 3.77}, "lowest_mixture_of_other_formulas": [{"formula": "ZrNiGe", "space_group": "F-43m", "share_of_atoms": 0.75, "formation_energy_eV_per_atom": -0.855, "structure_is_by_analogy": true}, {"formula": "Ge", "share_of_atoms": 0.25}], "energy_above_that_mixture_meV_per_atom": 49}, "notes_on_the_results": {"notes": ["The relaxed crystal is itself among the listed phases, one from Alexandria.", "The magnetic order is undecided, since the lowest states are too close to rank with confidence."]}, "run_times": {"relaxation_and_ground_state": ["The learned potential PET-OMat, first guess at the structure, which DFT may not use (8 atoms): 10 s on 4 vCPUs (AMD EPYC).", "r²SCAN single point, 6 runs: from 8 s (8 atoms, 256 k-points, light settings) to 31 s (16 atoms, 128 k-points, spin-polarised, light settings) on 4 vCPUs (AMD EPYC), summing to 1.7 min.", "r²SCAN single point, 6 runs (spin-polarised): from 12 s (16 atoms, 128 k-points, light settings) to 33 s (32 atoms, 64 k-points, light settings) on 16 vCPUs, summing to 2.1 min.", "r²SCAN relaxation (8 atoms, 294 k-points, spin-polarised, 7 steps): 17 s on 16 vCPUs (AMD EPYC).", "r²SCAN single point, 2 runs (spin-polarised, light settings): 55 s (8 atoms, 256 k-points) and 81 s (16 atoms, 128 k-points) on 4 vCPUs (AMD EPYC).", "r²SCAN single point, 3 runs (spin-polarised, light settings): from 28 s (16 atoms, 128 k-points) to 50 s (32 atoms, 64 k-points) on 16 vCPUs (AMD EPYC), summing to 1.8 min.", "r²SCAN single point with band energies (8 atoms, 648 k-points, bands at 160 k-points, spin-polarised): 15 s on 16 vCPUs (AMD EPYC).", "Together these used 89 vCPU-minutes."]}}